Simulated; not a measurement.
{"formula": "RbNaAgAs", "space_group": "P2_1/m", "property": "refractive index and optical absorption", "method": {"name": "r²SCAN+rVV10 by independent particles, moved to HSE06's gap, without excitons, local fields, phonons or spin–orbit coupling", "program": "dft", "known_error": "In our tests on 54 crystals with direct gaps over 1.2 eV, it missed the refractive index measured below the gap by 3% on average, while Abbe numbers were about a quarter too high, and absorption near the edge was often only half the measured."}, "notes": ["The onsets share the error of HSE06's gap. In our tests on 80 compounds of Cu or Ag, HSE06 missed the measured gap by 0.35 eV on average, and was usually too narrow.", "Coordinates of k are in the reciprocal axes of the conventional cell."], "caution": "Some of these results are doubtful; see the notes after them.", "structure": {"cell": {"a": 5.873, "b": 5.689, "c": 6.765, "beta": 104.33}, "sites": [["Rb", "2e", 0.4402, 0.25, 0.8142], ["Na", "2e", 0.8167, 0.25, 0.5065], ["Ag", "2a", 0, 0, 0], ["As", "2e", 0.2224, 0.25, 0.2966]], "relaxed_in": "r²SCAN+rVV10", "starting_structure": "a calculated one from the Open Quantum Materials Database"}, "values": {"refractive_index_at_long_wavelengths": 2.75, "electronic_permittivity": 7.55, "refractive_index_at_589_nm": 3.2, "refractive_index_at_589_nm_by_polarisation": {"at 38° from c": 2.84, "along b": 3.4, "at 52° from a": 3.5}, "birefringence_at_long_wavelengths": 0.58, "birefringence_at_589_nm": 0.669, "abbe_number": null, "onset_of_direct_absorption_at_1_per_μm_eV": 1.75, "onset_above_band_gap_eV": 0.38, "onset_of_direct_absorption_at_10_per_μm_eV": 1.81, "direct_absorption_at_589_nm_per_μm": 11, "efficiency_of_an_ideal_solar_cell_0.5_μm_thick_by_direct_absorption_percent": 20.6}, "ground_state": {"method": "r²SCAN+rVV10", "program": "dft", "energy_above_hull_meV_per_atom": 26, "magnetic_order": "none"}, "notes_on_the_results": {"notes": ["Every transition is moved up by 0.32 eV, which makes the least direct gap 1.75 eV, as in HSE06. The band gap in HSE06 is 1.37 eV, and without phonons nothing is absorbed between the two.", "The transition across r²SCAN+rVV10's least direct gap, at a point near k = (0, 0, 0.2), is allowed: its Kane energy 2|p|²/m is 3.65 eV, as a mean over polarisations.", "Some polarisation reaches 1 per μm at 1.75 eV, and at 2.27 eV all of them do, a spread of 0.52 eV. The first polarisation lies along b and the last at 46° from a, 90° apart.", "Up to 9 eV, the mean ε₂, smoothed by 0.1 eV, has a peak of 12 at 3.2 eV.", "Light of 589 nm lies above the direct gap, so the index there is the real part of a complex one, which we haven't tested and which can change fast with the wavelength. The mean index doesn't rise from 656 nm to 486, where it is 3.34 and 3.34, so it has no Abbe number.", "Sunlight (AM1.5G) offers 33.9 mA/cm² above the band gap of 1.37 eV, of which a film 500 nm thick on a mirror, with no reflection at its front, absorbs 21.0 by direct transitions. With only the radiative loss of a perfect absorber with that gap, a film's efficiency would be 20.6%. With so indirect a gap a real film also absorbs with a phonon's help, as silicon does, and could be far more efficient.", "Spin–orbit coupling, which is left out, narrows the band gap by 0.05 eV, and may move the onsets by as much.", "The remaining notes are on the crystal's structure and ground state.", "At its size, the gap in r²SCAN+rVV10 is typically 20 to 40% too narrow, by our tests, and can be under half the real one."]}, "run_times": {"this_property": ["HSE06 single point with band energies (8 atoms, 80 k-points, bands at 5 k-points): 21 s on 16 vCPUs (Intel Xeon).", "r²SCAN+rVV10 single point with independent-particle optics (8 atoms, 80 k-points, 92 bands, k·p interpolation between the k-points): 63 s on 4 vCPUs (Intel Xeon).", "r²SCAN+rVV10 single point with independent-particle optics (8 atoms, 80 k-points, 1 k-point for the optics, 13 empty bands): 33 s on 4 vCPUs (Intel Xeon).", "Together these used 12 vCPU-minutes."]}}